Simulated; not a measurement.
{"film": "amorphous InGaZnO₄ (cooled at 270 K/ps)", "defect": "one F in place of an O", "series": "F atoms in place of O in amorphous InGaZnO₄ (cooled at 270 K/ps), from site to site", "method": "Plane-wave PAW DFT in our DFT code, at the one k-point (¼, ¼, ¼) and at the film's own fixed lattice. r²SCAN found the structures, with the middle of a smooth cutoff at 330 eV in the searches and then at 540 eV. HSE06, DD-PBE0 and HISS are single points at those structures, at 510 eV. DD-PBE0 has 1/ε∞ = 0.279 of exact exchange, by the film's calculated ε∞, and HISS is a double range-separated hybrid. An even number of electrons was relaxed without spin, and then tested for a lower magnetic state in r²SCAN, but not in the hybrids. \"HSE06, relaxed\" is no single point, but has each structure converged again in HSE06. At each charge DFT relaxed starting structures about the site. Where a first round of those gave a form of the wanted sort, with an even number of electrons, a learned potential proposed more. The lowest form of that sort was taken, which needn't be the lowest in the cell. Where hops were searched, it then settled, step by step, into any lower minimum that it reaches with its charge kept, either over less than 0.2 eV or, if that minimum is no hop away, by a way no higher than its lowest hop. The film wasn't annealed about it. At +1 it's the ion F⁻ at the chosen O's site, or within 2.5 Å of it. At −1, r²SCAN searched for a form that traps two further electrons on metals, of which one lies within 4.2 Å of that site or of the ion. Where there is none, or the level (+1/−1) lies over the conduction edge, it's a shallow donor as far as this search shows, and any such trap is at most metastable. Its starts had the ion at or beside its site, so that form and level are for an ion that has had no time to diffuse away. Parting into a neutral vacancy and a distant ion is often lower, and is estimated apart, where both were calculated. That adds the vacancy's formation energy to that of the added ion that is its cell's lowest in r²SCAN, with no interaction or barrier. Charge 0 wasn't searched, since all three traps of one electron that we tested gave it to the band in a larger cell. A formation energy has the Fermi level at the same method's conduction edge, counts F from ½F₂ and O from ½O₂ at rest, and has Kumagai and Oba's correction for a charge's images. A level (q/q′) is the Fermi level at which those charges' lowest forms tie. Unless they say otherwise, levels are counted from the same method's conduction edge in the perfect cell, with its atoms at rest, so a positive one is in the band. The valence edge is that cell's highest filled level, and a level under it means that the holes would rather be in the band. Two charges' forms may lie at different places, and what is calculated from both then includes the energy of that move. The edges are from a 2×2×2 mesh through Γ. Electrons that spread over more than a quarter of the atoms are the band's, and give no value. Atoms' charges and spins, lengths and harmonic wavenumbers are r²SCAN's, the last with all but the defect's own atoms held. A free energy adds the ideal gases, those atoms' modes and an O₂'s spin states, less the chosen O's three modes for each O of the film that those atoms include or replace, and no other change in the film's vibrations or edges. To see whether the glass itself had relaxed, each of r²SCAN's forms was undone and relaxed, which can miss a gain. A form one hop away wasn't, and may include one. It's the end of a hop that was recorded, and others may end lower. In, Ga and Zn count as bonded to O, F or N within 2.65, 2.35 and 2.5 Å, and to Cl within 0.35 more. Two anions are bonded within 2.1 Å, or 2.3 with Cl. A metal's count of O leaves out an added O₂. Its bond to O is broken or made if it passes that length by 0.15 Å on both sides. Coordinates are in Å from the middle of the defect's anions, or from the O that has most of a lone hole, as are a form's distances to the chosen site and to other forms. The film's change leaves out any atom that is added or taken out, with its bonds.", "film's_making": "The film is modelled by 8 cubic, periodic and stoichiometric cells of 168 atoms, with no surface and no hydrogen of their own. A learned potential cooled each from a melt, at 270 K/ps from 1,900 to 700 K, at no pressure. r²SCAN relaxed the cells to zero pressure, though a cube keeps a shear stress of about 1 GPa, and aged them: it put a vacancy (neutral, and +2) or a proton at each O, or a hydride beside each metal atom, relaxed, undid that and relaxed again, and kept any form that was over 0.04 eV lower with no O–O or metal–metal bond. A wider search can still find lower ones. A sputtered or ALD film isn't made so, and its structure may differ.", "known_errors": "At 30 sites of ten such defects in three compositions, r²SCAN's search was repeated with up to twice the starts and other random shakes. Of their 55 forms, 51 kept their energy within 0.05 eV. The other four differed by 0.3 to 0.5 eV (20 to 35% of r²SCAN's mean gap), two each way, so a search can miss a lower form. The two that fell were among the five traps beside F or Cl, so the level (+1/−1) may well be too high, there by 0.15 eV. In cells four times as large, relaxed again in r²SCAN at the lower cutoff and with no new search, 55 formation energies moved by 0.13 eV, and 39 levels by 0.12 (root mean squares; both about 9% of that gap). Those of charged added O, of two holes and of two trapped electrons moved by up to 0.5. At the same structures, 16 r²SCAN levels differed in VASP by 0.04 eV, and 47 formation energies by 0.08 (root mean squares; 3 and 6% of that gap). From each method's conduction edge, 27 two-electron levels of added O, and of N, F or Cl in an O's place, lay on average 0.60 eV higher in r²SCAN than in the RPA with G₀W₀'s edge, and 0.42 higher in HSE06 (20 and 14% of G₀W₀'s gap). DD-PBE0's and HISS's differed from the RPA's by 2 and 4% of it (root mean squares).", "lab_check": "No energy or level of this defect in an amorphous film was compared with a measurement, so those and their trends with composition are unchecked. In crystals, the enthalpies of making ZnF₂ and GaF₃ from their metals' oxides and F₂, with O₂ given off, were compared with measured ones, at 298 K and with r²SCAN's harmonic modes. HSE06's were 2.5% off (0.05 eV for each F; a root mean square), within our bar of 0.2 eV, r²SCAN's and DD-PBE0's 3%, and HISS's 6%. In crystalline In₂O₃ and ZnO, r²SCAN's search found no form that traps further electrons. That agrees with measured films of In₂O₃ and (Mg,Zn)O, in which F is a shallow donor, though most of their F gives no carrier. HSE06's gap of amorphous InGaZnO₄ is 21% under measured ones, and DD-PBE0's and HISS's are 8 to 9% over.", "cell": {"atoms": "In24 Ga24 Zn24 O96", "side_Å": 12.87, "film's_density_g/cm³": 5.75}, "site": "cell 4, site 121 (InGa2Zn), an O that was chosen at random, apart from its cell's others", "that_O_in_the_perfect_film": {"its_metals_(and_how_many_O_each_has)": "Ga at 1.88 Å (5 O), Ga at 1.91 Å (4 O), Zn at 2.09 Å (5 O), In at 2.28 Å (6 O)", "Bader_charge_e": -1.31, "electron's_potential_energy_over_the_mean_at_O_eV": -0.46, "atoms_within_3.5_Å_of_it_xyz": "O 0.00 0.00 0.00; Ga 0.88 -0.17 1.65; Ga -1.59 -1.06 0.06; Zn 0.32 2.06 -0.18; In 0.10 0.13 -2.27; O -1.47 -1.33 -1.79; O 1.47 -2.17 0.90; O -0.71 -0.37 2.66; O -1.52 2.30 0.73; O 1.45 1.69 1.87; O 1.21 1.82 -1.93; O -3.02 0.01 0.48; O 1.11 -1.67 -2.57; O -1.73 1.41 -2.43; In -2.21 1.05 2.27; O -1.87 -2.68 0.80; Zn -0.06 -3.36 0.86"}, "cell's_gap_eV": {"r²SCAN": 1.23, "HSE06": 2.37, "DD-PBE0": 3.34, "HISS": 3.25, "HSE06, relaxed": 2.43}, "calculated_static_permittivity_in_the_correction": 12.3, "charges": [{"charge": "+1", "starting_structures": "35", "it_is": "a fluoride ion", "its_anions": [{"atom": "F", "its_metals_(and_how_many_O_each_has)": "Ga at 1.88 Å (4 O), Zn at 2.10 Å (4 O), In at 2.21 Å (5 O)", "Bader_charge_e": -0.79}], "from_the_chosen_site_Å": 1.02, "film's_change": {"furthest_move": "Zn by 1.57 Å", "move_over_0.5_Å": "1 Zn and 1 O", "bonds_broken": "1 In–O and 1 Zn–O", "bonds_made": "1 Ga–O and 1 Zn–O"}, "atoms_within_3.5_Å_xyz": "F 0.00 0.00 0.00; Ga -0.01 -0.46 1.83; Zn 0.92 1.88 -0.14; In -0.87 0.06 -2.03; O 0.74 1.37 2.04; O 0.60 1.51 -2.01; O 0.42 -2.36 1.08; O -1.82 -0.63 2.06; O 0.13 -1.77 -2.36; O -2.31 -1.41 -1.25; O 2.53 -1.10 -1.18; Ga 1.98 -2.33 0.05; Ga -2.75 -1.40 0.58; O -2.61 2.01 0.89", "its_own_atoms'_wavenumbers_cm⁻¹": [500, 303, 151], "formation_energy_eV": {"r²SCAN": -0.78, "HSE06": -0.58, "DD-PBE0": -0.16, "HISS": -0.13, "HSE06, relaxed": -0.57}, "of_which_the_images'_correction_in_r²SCAN_eV": 0.14, "to_add_for_a_free_energy_eV": {"against": "1 bar of F₂ and 0.2 bar of O₂", "100 °C": -0.07}}, {"charge": "−1", "starting_structures": "47, of which 29 shared their charge with a band, or had no bond to hold it", "it_is": "a fluoride ion, with two electrons trapped near it", "its_anions": [{"atom": "F", "its_metals_(and_how_many_O_each_has)": "Ga at 2.05 Å (4 O), Ga at 2.09 Å (3 O), Zn at 2.21 Å (4 O)", "Bader_charge_e": -0.81}], "trapped_electrons": {"of_the_highest_filled_level": "Ga with 3 O has 19% (and gains 0.64 e), Ga with 3 O has 16% (and gains 0.50 e)", "closest_of_those_metals": "Ga–Ga at 2.56 Å, against 3.07 in the perfect film"}, "from_the_chosen_site_Å": 2.0, "film's_change": {"furthest_move": "Zn by 1.63 Å", "move_over_0.5_Å": "1 Zn and 1 O", "bonds_broken": "1 Zn–O", "bonds_made": "1 In–O, 1 Ga–O and 1 Zn–O"}, "atoms_within_3.5_Å_xyz": "F 0.00 0.00 0.00; Ga 0.94 -1.79 -0.31; Ga -1.46 0.12 1.49; Zn -0.05 2.19 -0.30; O -0.52 1.87 1.70; O 1.72 -0.86 -1.72; O -0.32 -2.65 0.74; O -0.45 1.82 -2.15; O -0.25 -0.57 2.81; In -1.88 0.39 -2.30; O -0.84 -1.45 -2.57; O 2.25 -1.86 1.06", "its_own_atoms'_wavenumbers_cm⁻¹": [346, 270, 153], "trapped_electrons'_Kohn–Sham_level_from_the_conduction_edge_eV": {"r²SCAN": -0.6, "HSE06": -1.25, "DD-PBE0": -2.14, "HISS": -1.85, "HSE06, relaxed": -1.3}, "formation_energy_eV": {"r²SCAN": 0.82, "HSE06": 0.67, "DD-PBE0": 0.28, "HISS": 0.48, "HSE06, relaxed": 0.62}, "of_which_the_images'_correction_in_r²SCAN_eV": 0.08, "to_add_for_a_free_energy_eV": {"against": "1 bar of F₂ and 0.2 bar of O₂", "100 °C": -0.08}}], "between_the_charges'_forms_in_r²SCAN_Å": {"+1 and −1": 1.2}, "levels_from_the_conduction_edge_eV": {"(+1/−1)": {"r²SCAN": 0.8, "HSE06": 0.62, "DD-PBE0": 0.22, "HISS": 0.31, "HSE06, relaxed": 0.6}}, "stablest_of_these_charges_at_the_conduction_edge,_before_any_hop": {"r²SCAN": "+1", "HSE06": "+1", "DD-PBE0": "+1", "HISS": "+1", "HSE06, relaxed": "+1"}, "those_methods_agree_on_it": true, "notes": ["At charge −1 the ion lies 2.0 Å from its site, so that form may be better seen as an added ion near a neutral vacancy.", "At charge −1, the film doesn't go back once the defect is undone, but in r²SCAN stays 0.08 eV over where it began.", "In r²SCAN, HSE06, DD-PBE0, HISS and relaxed HSE06 it's a shallow donor here, unless the ion can leave its site behind, and this form at −1 is at most metastable."], "note_on_the_runs": "A run of rough relaxations has up to four, with the time of all and the steps of the longest.", "run_times": ["rough r²SCAN relaxations of a search, in our DFT code, 39 runs (168 atoms): 93 to 2,411 s each on 4 vCPUs (AMD EPYC, Intel Xeon).", "relaxations with a learned potential, and not DFT (168 atoms): 11 s on one shared H100.", "r²SCAN relaxation and single point, in our DFT code, 4 runs (168 atoms): 152 to 508 s each on 8 vCPUs (AMD EPYC, Intel Xeon).", "single points in HSE06, DD-PBE0, HISS, with the search for lower states, in our DFT code, 2 runs (168 atoms): 42 to 55 s each on one H100.", "HSE06 relaxation and single point, in our DFT code, 2 runs (168 atoms): 26 s each on one H100.", "r²SCAN force constants by finite differences, in our DFT code, 3 runs (168 atoms): 345 to 1,083 s each on 8 vCPUs (Intel Xeon).", "the molecule F₂ in each method, with its modes, in our DFT code (2 atoms): 166 s on 8 vCPUs (AMD EPYC).", "the molecule O₂ in each method, in our DFT code (2 atoms): 69 s on one H200.", "rough r²SCAN relaxations of a search, in our DFT code (168 atoms): 53 s on 8 vCPUs (AMD EPYC).", "r²SCAN relaxation and single point, in our DFT code (168 atoms): 19 s on one H200.", "single points in HSE06, DD-PBE0, HISS, with the search for lower states, in our DFT code (168 atoms): 38 s on one H200.", "HSE06 relaxation and single point, in our DFT code (168 atoms): 20 s on one H200.", "single points in r²SCAN, HSE06, DD-PBE0, HISS, with the search for lower states, in our DFT code (168 atoms): 122 s on one H200.", "single points in HSE06, with the search for lower states, in our DFT code (168 atoms): 40 s on one H200."]}